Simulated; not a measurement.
{"formula": "Ce4TiO4S4", "space_group": "C2/m", "property": "band gap", "method": {"name": "HSE06, without phonons or spin–orbit coupling", "program": "dft", "known_error": "We have no test on such magnets, and in our tests on 44 magnetic insulators of 3d metals HSE06 missed the measured gap by 0.7 eV on average."}, "notes": ["Coordinates of k are in the reciprocal axes of the conventional cell.", "The remaining notes are on the crystal's structure and ground state.", "r²SCAN leaves the 4f electron of trivalent Ce at the Fermi level, which can make an insulator a metal. A partly filled 4f shell has several states in r²SCAN, and a calculation can end in one that is up to 0.1 eV per atom above the lowest.", "r²SCAN can give a metal moments that are too large, or that the real one lacks, and can choose the wrong order."], "caution": "The crystal's structure or ground state is in some doubt; see the notes after the results.", "values": {"band_gap_eV": 0.75, "gap_type": "direct", "valence_top_at": "zone-boundary point k = (0, 0, 0.5)", "conduction_bottom_at": "zone-boundary point k = (0, 0, 0.5)", "least_direct_gap_eV": 0.75}, "structure": {"cell": {"a": 15.923, "b": 3.791, "c": 9.76, "beta": 118.95}, "sites": [["Ce", "4i", 0.2249, 0, 0.3168], ["Ce", "4i", 0.4818, 0, 0.6732], ["Ti", "2a", 0, 0, 0], ["O", "4i", 0.0463, 0, 0.2205], ["O", "4i", 0.318, 0, 0.5913], ["S", "4i", 0.1164, 0, 0.6246], ["S", "4i", 0.3847, 0, 0.9731]], "relaxed_in": "r²SCAN", "starting_structure": "a calculated one, made by putting other elements into a structure from the Materials Project or the Crystallography Open Database and relaxing it with the learned potential PET-OMat"}, "ground_state": {"method": "r²SCAN", "program": "dft", "energy_above_hull_meV_per_atom": 32, "band_gap_eV": 0.0, "magnetic_order": "ferromagnetic", "kind_of_order_is_decided_in_this_method": false}, "notes_on_the_results": {"notes": ["Both edges belong to the majority spin.", "The valence bands are as high at Γ, to within 0.01 eV.", "The structure was relaxed as a metal's, since r²SCAN leaves it no gap.", "The remaining notes are on the crystal's structure and ground state.", "The magnetic order is undecided, since the lowest states are too close to rank with confidence."]}, "run_times": {"this_property": ["HSE06 single point with band energies, with its SCF unconverged, 2 runs (13 atoms, 81 k-points, spin-polarised): 2.5 min (bands at 5 k-points) and 3.2 min (bands at 10 k-points) on 16 vCPUs (Intel Xeon).", "HSE06 single point with band energies, 2 runs (13 atoms, 81 k-points, spin-polarised): 53 min (bands at 10 k-points) and 70 min (bands at 5 k-points) on 16 vCPUs (Intel Xeon).", "HSE06 single point with band energies (13 atoms, 81 k-points, bands at 10 k-points, spin-polarised): 13 min on 32 vCPUs (Intel Xeon).", "PBEsol+U single point, 2 runs (13 atoms, 12 k-points, spin-polarised): 22 s to 3.7 min each on 4 vCPUs (Intel Xeon).", "PBEsol+U search for the lowest filling of the orbitals (13 atoms, 12 k-points, spin-polarised, light settings): 3.2 min on 4 vCPUs (Intel Xeon).", "Together these used 42 vCPU-hours."]}}